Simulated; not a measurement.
{"formula": "CsH3P2O6", "space_group": "P-1", "property": "band gap", "method": {"name": "HSE06, without phonons or spin–orbit coupling, but for the values that name the coupling", "program": "dft"}, "notes": ["Coordinates of k are in the reciprocal axes of the conventional cell."], "structure": {"cell": {"a": 7.468, "b": 7.588, "c": 7.822, "alpha": 88.66, "beta": 64.75, "gamma": 61.62}, "sites": [["Cs", "2i", 0.0403, 0.3026, 0.2704], ["H", "2i", 0.0901, 0.7945, 0.2584], ["H", "2i", 0.3841, 0.2107, 0.8257], ["H", "2i", 0.4585, 0.7097, 0.6775], ["P", "2i", 0.3482, 0.0323, 0.6356], ["P", "2i", 0.4552, 0.5712, 0.1435], ["O", "2i", 0.1384, 0.2105, 0.6382], ["O", "2i", 0.2398, 0.7944, 0.1977], ["O", "2i", 0.3446, 0.41, 0.876], ["O", "2i", 0.3353, 0.8346, 0.6458], ["O", "2i", 0.3828, 0.4503, 0.2873], ["O", "2i", 0.4002, 0.0672, 0.8009]], "relaxed_in": "r²SCAN", "starting_structure": "a calculated one from the Materials Project"}, "values": {"band_gap_eV": 7.28, "gap_type": "indirect", "valence_top_at": "zone-boundary point k = (0, 0.5, 0)", "conduction_bottom_at": "Γ", "least_direct_gap_eV": 7.34, "least_direct_gap_at": "Γ", "band_gap_with_spin_orbit_eV": 7.28}, "ground_state": {"method": "r²SCAN", "program": "dft", "energy_above_hull_meV_per_atom": 38, "band_gap_eV": 6.37, "magnetic_order": "none"}, "notes_on_the_results": {"notes": ["Spin–orbit coupling doesn't change the gap in r²SCAN on this structure, and so is taken not to change HSE06's."], "on_the_method": {"known_error": "In our tests on 19 crystals other than halides to which it gave over 6 eV, HSE06 missed the measured gap, mostly an edge of absorption, by 0.65 eV on average, and was usually too narrow."}}, "run_times": {"this_property": ["HSE06 single point with band energies (24 atoms, 3×3×3 k-mesh, bands at 7 k-points): 36 s on 16 vCPUs (AMD EPYC).", "r²SCAN+SOC single point with band energies (24 atoms, 3×3×3 k-mesh, with a search for the band edges over many further k-points): 14 s on 16 vCPUs (AMD EPYC).", "Together these used 13 vCPU-minutes.", "Of these, the runs added for a study of the band edges with spin–orbit coupling (methods run: r²SCAN+SOC) used 3.7 vCPU-minutes.", "A calculation may also rest on runs that weren't added for it."]}}